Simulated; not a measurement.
{"formula": "BaPt2Al", "space_group": "Pmmn", "property": "electric field gradients and quadrupole couplings", "method": {"name": "r²SCAN", "program": "dft", "known_error": "These runs use's own PAW data, which differ from the ground state's."}, "notes": ["The gradients are for atoms at rest. Vzz is the tensor's principal value of largest size. A coupling is the size of eQVzz/h, for the isotope's tabulated quadrupole moment Q (Stone, IAEA, INDC(NDS)-0833, 2021).", "Spin–orbit coupling is left out, which can move the gradients at and beside Pt. In our tests it moved some heavy elements' by next to nothing, and Bi's in Bi₂Se₃ by over half.", "We haven't compared a gradient at Pt with measurement, so the known error doesn't cover it."], "caution": "Some of these results are doubtful; see the notes after them.", "values": {"sites": {"Ba": {"Vzz_1e21_V_per_m2": -13.7, "asymmetry": 0.48, "isotope": "137Ba", "quadrupole_coupling_size_MHz": 78.5, "highest_NQR_line_MHz": 40.7}, "Pt": {"Vzz_1e21_V_per_m2": 25.0, "asymmetry": 0.43, "Vzz_axis": "at 72° to its shortest bond (to Al)"}, "Al": {"Vzz_1e21_V_per_m2": 2.83, "asymmetry": 0.08, "isotope": "27Al", "quadrupole_coupling_size_MHz": 10.0, "highest_NQR_line_MHz": 3.0}}}, "structure": {"origin_choice": 2, "cell": {"a": 4.323, "b": 6.991, "c": 6.291}, "sites": [["Ba", "2a", 0.25, 0.25, 0.1319], ["Pt", "4e", 0.25, 0.0555, 0.627], ["Al", "2b", 0.25, 0.75, 0.3977]], "relaxed_in": "r²SCAN", "starting_structure": "a calculated one from the Alexandria database"}, "ground_state": {"method": "r²SCAN", "program": "dft", "energy_above_hull_meV_per_atom": 17, "magnetic_order": "none"}, "notes_on_the_results": {"notes": ["By Löwdin's projections in the DFT code, Pt's d orbitals hold 9.14 electrons, and dxy + dx²−y² − (dxz + dyz)/2 − dz² is −0.10, with z along the axis of Vzz. These counts move charge from anions to cations, so they compare only between sites with like neighbours, and to about 0.03 electron. A positive imbalance makes Vzz more positive, but uneven p orbitals, which aren't counted, often outweigh it.", "The gradient at Pt is what is left of large parts that cancel.", "At Ba and Al, a coarser mesh of k-points may change the gradient by up to a quarter, or by 0.04 × 10²¹ V/m² where it is small."]}, "run_times": {"this_property": ["r²SCAN single point with electric field gradients (8 atoms, 2,112 k-points): 2.6 min on 4 vCPUs (Intel Xeon).", "r²SCAN single point with electric field gradients on a coarser k-mesh as a check (8 atoms, 1,008 k-points): 54 s on 4 vCPUs (Intel Xeon).", "r²SCAN single point (8 atoms, 480 k-points): 26 s on 4 vCPUs (AMD EPYC).", "Together these used 16 vCPU-minutes."]}}